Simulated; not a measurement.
{"formula": "GdNi2", "space_group": "Fd-3m", "property": "magnetic moments under pressure", "method": {"name": "r²SCAN, from cells of slightly less and more volume with the shape and atoms relaxed, at 0 K", "program": "dft", "known_error": "In our tests of r²SCAN on three strongly magnetic metals, the net moment's fall with pressure was within 12% of the measured one in two of them, but three times too small in YFe₂, and in 29 crystals whose d ln m/d ln V was 1 or more, another meta-GGA found no magnetic order in half, and typically differed by a factor of two in the rest."}, "notes": ["The remaining notes are on the crystal's structure and ground state.", "r²SCAN can choose the wrong magnetic order in a metal."], "values": {"log_moment_slope_with_log_volume": 0.37, "hydrostatic_bulk_modulus_GPa": 124}, "structure": {"origin_choice": 2, "cell": {"a": 7.146}, "sites": [["Gd", "8a", 0.125, 0.125, 0.125], ["Ni", "16d", 0.5, 0.5, 0.5]], "relaxed_in": "r²SCAN", "starting_structure": "a calculated one from the Materials Project"}, "ground_state": {"method": "r²SCAN", "program": "dft", "energy_above_hull_meV_per_atom": 0, "magnetic_order": "ferromagnetic"}, "notes_on_the_results": {"notes": ["With 2% less and more volume (steps of 0.02 in ln V), and the shape and atoms relaxed, in the same magnetic order, the pressure changes by +2.60 and −2.37 GPa, which is a bulk modulus of 124 GPa.", "The integral of the spin density's size, which is 2.62 μB per atom, changes by −0.71% when squeezed and by +0.75% when stretched, so d ln m/d ln V is 0.37. The net moment changes by −0.004 and +0.004 μB per formula unit."]}, "run_times": {"this_property": ["r²SCAN relaxation in a fixed cell, 3 runs (6 atoms, 1,024 k-points, spin-polarised, 1 step): 9 to 10 s each on 16 vCPUs (AMD EPYC), summing to 29 s."]}}